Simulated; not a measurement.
{"formula": "Cu2MgSnTe4", "space_group": "I-42m", "property": "self-trapping of a carrier as a small polaron", "of": {"carrier": "electron"}, "method": {"name": "r²SCAN+rVV10 supercell at one k-point, searched from several distortions in PBEsol, with the carrier's self-interaction avoided by taking its energy from an orbital of the distorted, neutral cell and its forces from a run with a twentieth of it", "program": "VASP 6.6.1, with our DFT code for the permittivities", "known_error": "In 34 cases in oxides and halides, of which only three were free holes, it agreed with measurement on whether a carrier traps itself."}, "notes": ["A starting distortion around a single atom was calculated for Sn and Cu, and for no other element.", "The values leave out spin–orbit coupling.", "The remaining notes are on the crystal's structure and ground state.", "The ground state's two gaps alone don't show whether spin–orbit coupling has inverted the bands.", "r²SCAN+rVV10 puts Cu's and Ag's filled d levels too high, so such a compound's gap is typically 0.6 to 1.1 eV too narrow, and can close.", "With spin–orbit coupling a gap in r²SCAN+rVV10 is usually too narrow, unless the bands are inverted, so it needn't be nearer the real one than the gap without."], "structure": {"cell": {"a": 6.197, "c": 12.299}, "sites": [["Cu", "4d", 0, 0.5, 0.25], ["Mg", "2a", 0, 0, 0], ["Sn", "2b", 0, 0, 0.5], ["Te", "8i", 0.2497, 0.2497, 0.1405]], "relaxed_in": "r²SCAN+rVV10", "starting_structure": "a calculated one from the Open Quantum Materials Database"}, "values": {"trapping_energy_eV": 0.0}, "ground_state": {"method": "r²SCAN+rVV10", "program": "our DFT code", "energy_above_hull_meV_per_atom": 28, "magnetic_order": "none"}, "notes_on_the_results": {"notes": ["The supercell has 48 atoms, and its images lie 11.6 Å apart. In that cell, at one mean-value k-point, away from Γ, VASP relaxed two starting distortions with PBEsol, in which none bound the electron, and then the likeliest of them with r²SCAN+rVV10. In r²SCAN+rVV10, at that k-point, the undistorted cell's lowest empty orbital is 62% on Te, 28% on Sn and 8% on Cu, counting only what lies within spheres about the atoms, which would miss much of it if it is s-like.", "No self-trapped electron was found. From the likeliest starting structure it spread too far to count as localised in both functionals, even when the forces that it exerts on the atoms were artificially increased. So the trapping energy is given as 0. A large polaron, wider than the cell, isn't ruled out."]}, "run_times": {"this_property": ["Our DFT code, r²SCAN single point, 2 runs (8 atoms): 11 s (144 k-points) and 16 s (36 k-points) on 4 vCPUs (AMD EPYC).", "Our DFT code, r²SCAN single point with band energies, 2 runs (8 atoms, 5×5×5 k-mesh): 14 s (bands at 7 k-points) and 23 s (bands at 61 k-points) on 4 vCPUs (AMD EPYC).", "Our DFT code, r²SCAN DFPT permittivity and Born charges with their ground state (8 atoms, 32 k-points): 6.8 min on 4 vCPUs (AMD EPYC).", "Our DFT code, r²SCAN DFPT Γ-point phonons with their ground state (8 atoms, 32 k-points): 30 min on 4 vCPUs (AMD EPYC)."]}}